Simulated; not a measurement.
{"formula": "LiZn(SO4)F", "space_group": "Pnma", "property": "elastic stiffness", "method": {"name": "r²SCAN, from the stresses under strains of about 1% with the atoms relaxed, at 0 K", "program": "dft", "known_error": "In our tests of r²SCAN on semiconductors and insulators without moments, the bulk modulus was typically 6% from the measured one (167 crystals), and the shear modulus 4%, mostly too high (57)."}, "notes": ["The constants are the independent ones, in Voigt's notation, with x along a and y in the plane of a and b.", "The first three moduli are a polycrystal's, as Hill's means of Reuss's and Voigt's bounds, and they give the sound speeds and the Debye temperature. The hydrostatic bulk modulus is a single crystal's, in the limit of zero pressure. The minimum conductivity is Cahill's estimate of what vibrations alone would carry in the same solid fully disordered, at high temperature, and isn't the crystal's.", "An elastically stable crystal can still have unstable vibrations.", "The remaining notes are on the crystal's structure and ground state.", "The gap in r²SCAN is typically 20 to 30% too narrow, by our tests."], "values": {"bulk_modulus_GPa": 83.7, "shear_modulus_GPa": 30.9, "young_modulus_GPa": 82.6, "poisson_ratio": 0.34, "elastically_stable": true, "elastic_constants_GPa": {"C11": 122, "C12": 45.6, "C13": 66.5, "C22": 180, "C23": 82.1, "C33": 87.8, "C44": 47.0, "C55": 32.2, "C66": 31.6}, "density_g_per_cm3": 3.59, "hydrostatic_bulk_modulus_GPa": 80.9, "bulk_modulus_bounds_GPa": [80.9, 86.5], "shear_modulus_bounds_GPa": [26.6, 35.2], "universal_anisotropy_index": 1.7, "bulk_over_shear_modulus": 2.71, "young_moduli_along_x_y_z_GPa": [69.4, 99.5, 31.5], "linear_compressibilities_along_x_y_z_per_TPa": [3.65, 1.21, 7.49], "longitudinal_sound_speed_km_per_s": 5.9, "transverse_sound_speed_km_per_s": 2.93, "mean_sound_speed_km_per_s": 3.29, "debye_temperature_K": 443, "minimum_lattice_thermal_conductivity_W_per_m_K": 1.3}, "structure": {"cell": {"a": 7.374, "b": 6.298, "c": 7.459}, "sites": [["Li", "4a", 0, 0, 0], ["Zn", "4c", 0.1378, 0.25, 0.2926], ["S", "4c", 0.3663, 0.25, 0.8556], ["O", "4c", 0.0326, 0.25, 0.5367], ["O", "4c", 0.2029, 0.25, 0.9696], ["O", "8d", 0.1348, 0.5618, 0.2355], ["F", "4c", 0.3984, 0.25, 0.3612]], "relaxed_in": "r²SCAN", "starting_structure": "a calculated one from the Materials Project"}, "ground_state": {"method": "r²SCAN", "program": "dft", "energy_above_hull_meV_per_atom": 0, "magnetic_order": "none"}, "run_times": {"this_property": ["r²SCAN relaxation in a fixed cell for the elastic constants, 7 runs (32 atoms, 54 k-points): from 16 s (4 steps) to 21 s (6 steps) on 16 vCPUs (AMD EPYC), summing to 2.3 min."]}}